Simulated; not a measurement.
{"formula": "SnSe", "space_group": "Pnma", "property": "point defect", "of": {"defect": "F on Se's site"}, "method": {"name": "DD-RSH-CAM supercell at one k-point, with the atoms relaxed from where r²SCAN+rVV10 left them after a search in PBEsol, and corrected for its size, with r²SCAN+rVV10's changes of energy in a larger supercell of 96 atoms", "program": "VASP 6.6.1, with our DFT code for the band gap and the permittivities, and pydefect 0.10.1 for the correction", "known_error": "Seventeen donors' levels were 0.19 eV from measured ones on average, but the six deeper than 0.1 eV were 0.4 off and the worst 1.7; those tests had no larger supercell and no relaxation in the hybrid."}, "notes": ["Charges from +1 to −1 were calculated, in a supercell of 48 atoms whose images lie 10.0 Å apart. There, at one mean-value k-point, away from Γ, VASP relaxed twelve defect structures with PBEsol, and then, with r²SCAN+rVV10, the best at each charge that the defect held. A relaxation stops, often at its first step in the second functional, once it is predicted to gain under 4 meV more in the first or 8 meV in the second, and that gain is counted. One that runs out of steps may have up to 50 meV left. The size correction (after Kumagai and Oba) uses a static permittivity of 26 to 37 by axis.", "A DX centre isn't ruled out, since the search has missed that deep state of charge −1 in other such donors. Only the nearest neighbours are listed, so longer bonds may be left out.", "A shallow level's depth isn't the hybrid's own, since the model takes its mass and permittivity from the study in r²SCAN."], "caution": "The crystal's structure or ground state is in some doubt; see the notes after the results.", "values": {"host_band_gap_eV": 0.97, "stable_charges": [1, 0], "further_charges_may_be_stable": true, "transition_levels": [{"charges": "+1/0", "above_valence_band_eV": 0.97, "below_conduction_band_eV": 0.0, "kind": "shallow donor"}]}, "structure": {"cell": {"a": 11.528, "b": 4.121, "c": 4.577}, "sites": [["Sn", "4c", 0.1179, 0.25, 0.1162], ["Se", "4c", 0.3536, 0.25, 0.0145]], "relaxed_in": "r²SCAN+rVV10", "starting_structure": "a calculated one from the Materials Project"}, "ground_state": {"method": "r²SCAN+rVV10", "program": "our DFT code", "energy_above_hull_meV_per_atom": 0, "magnetic_order": "none"}, "notes_on_the_results": {"notes": ["VASP then relaxed the perfect cell and three of the defect's structures in DD-RSH-CAM, on the same lattice but without dispersion forces. The perfect cell's atoms moved by up to 0.02 Å, which gained 0.01 eV, and the defect's structures were given the same moves beforehand. The valence-band top is the perfect cell's highest level, moved by r²SCAN's step from its k-point to the true top, and the gap of 1.0 eV is DD-RSH-CAM's by our DFT code. These values leave out spin–orbit coupling, which narrows the ground state's gap by 0.03 eV. DD-RSH-CAM's share of exact exchange falls from 100% at short range to 7% at long range, which is the inverse of the crystal's electronic permittivity, and is half way between at 0.4 Å.", "With r²SCAN+rVV10, VASP also relaxed the states that are stable or nearly so in a larger supercell, of 96 atoms whose images lie 14.7 Å apart, and corrected them likewise. That changed their energies by −0.04 eV at +1, +0.15 eV at 0 and +0.25 eV at −1. DD-RSH-CAM wasn't run in that cell, and its energies at those charges are given the same changes.", "As the Fermi level rises through the gap, the defect's charge goes from +1 to 0. (+1/0) is shallow: no deeper state of its electron was found, and a hydrogen-like model with a calculated band mass of 0.24 free-electron masses binds it by under 0.01 eV. No negative state was found to be stable in the gap (though the crossing (+1/−1) lies only 0.08 eV inside the conduction band).", "Counting from the valence-band top, the study from r²SCAN+rVV10's energies, in HSE06's gap of 1.0 eV, has (+1/0) shallow, under 0.01 eV from the conduction-band bottom by a hydrogen-like model.", "At a charge of +1, it has 3 Sn at 2.33 to 2.61 Å, where Se had 3 Sn at 2.76 Å, and lies 0.7 Å off the site.", "At a charge of −1 it can rearrange, but the best such structure that was found misses being stable by 0.16 eV where it comes nearest: it has 2 Sn at 2.18 to 2.28 Å, where Se had 3 Sn at 2.76 Å, and lies 0.7 Å off the site.", "The defect's own relaxation in DD-RSH-CAM gained 0.01 eV at +1, 0.01 eV at 0 and 0.01 eV at −1.", "The remaining notes are on the crystal's structure and ground state.", "At its size, the gap in r²SCAN+rVV10 is typically 20 to 40% too narrow, by our tests, and can be under half the real one."]}, "run_times": {"this_property": ["Our DFT code, r²SCAN DFPT permittivity and Born charges with their ground state (8 atoms, 100 k-points, 440-point k-mesh for the density and further k-points of its own for the field's response): 3.3 min on 4 vCPUs (AMD EPYC 9R45).", "Our DFT code, RPA@r²SCAN dielectric matrix at one q-point with its ground state (8 atoms, 4 k-points, 907 empty bands, 150 eV screening cutoff): 13 s on 16 vCPUs (AMD EPYC).", "Our DFT code, DD-RSH-CAM single point (8 atoms, 72 k-points): 66 s on 16 vCPUs (AMD EPYC).", "Our DFT code, DD-RSH-CAM's screened stand-in single point with band energies (8 atoms, 72 k-points, bands at 7 k-points): 84 s on 16 vCPUs (AMD EPYC).", "Our DFT code, r²SCAN single point, 2 runs (8 atoms): 13 s (192 k-points) and 19 s (48 k-points) on 4 vCPUs.", "Our DFT code, r²SCAN single point with band energies, 4 runs (8 atoms): from 7 s (96 k-points, bands at 4 k-points) to 11 s (48 k-points, bands at 50 k-points) on 4 vCPUs, summing to 35 s.", "Our DFT code, HSE06 single point with band energies (8 atoms, 72 k-points, bands at 7 k-points): 93 s on 16 vCPUs (AMD EPYC).", "Our DFT code, r²SCAN DFPT Γ-point phonons, permittivity and Born charges with their ground state (8 atoms, 100 k-points, 440-point k-mesh for the density and further k-points of its own for the field's response): 1.7 min on 16 vCPUs (AMD EPYC).", "pydefect, finite-size charge corrections, 15 runs: 2 to 3 s each on 4 vCPUs, summing to 36 s.", "Its runs, timed or not, include those on the perfect crystal, and the semilocal search for the defect's structures."]}}